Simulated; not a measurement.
{"formula": "Y8Ge3BiTe4", "space_group": "R-3m", "property": "relaxed structure and formation energy", "method": {"name": "r²SCAN+rVV10", "program": "dft"}, "notes": ["A learned potential took the relaxation's first steps, and DFT finished it. No distortion of lower symmetry was looked for, except any that an order of spins or orbitals brings, so the crystal may be unstable against one.", "The values with spin–orbit coupling rest on a further run, with no atom moved. All the others leave it out.", "The hull is built from a list of measured and predicted phases of these elements, in the same method. Most of those were relaxed by a learned potential and then loosely by DFT, which in a few left the potential's cell as it was.", "In our tests the cohesive energies of 22 transition metals missed by 0.4 eV per atom on average, and a compound carries its elements' errors in proportion.", "Without spin–orbit coupling, which lowers free atoms of Tl, Pb, Bi and Po, the cohesive energy is too high.", "The states at the Fermi level are averaged over about 0.1 eV.", "A label such as Y1 counts that element's sites, in the structure's order.", "The formation energy is relative to hcp Y (ferromagnetic in r²SCAN+rVV10, unlike the real metal; the moments lower that metal by about 40 meV per Y atom), diamond Ge, rhombohedral Bi and trigonal Te.", "Our list of phases has no other structure of this formula, so none was compared."], "values": {"formation_energy_eV_per_atom": -1.427, "energy_above_hull_meV_per_atom": 3, "cohesive_energy_eV_per_atom": 5.15, "band_gap_eV": 0.0, "states_at_fermi_level_per_eV_per_atom": 0.17, "unenhanced_sommerfeld_coefficient_mJ_per_K2_per_mol_of_atoms": 0.39, "density_g_per_cm3": 6.08, "volume_Å3_per_atom": 28.14, "magnetic_order": "none", "formation_energy_with_spin_orbit_eV_per_atom": -1.421, "band_gap_with_spin_orbit_eV": 0.0, "states_at_fermi_level_with_spin_orbit_per_eV_per_atom": 0.17, "dimensions_of_bonding": 3, "is_polar": false, "nearest_neighbours_Å": {"Y–Ge": 2.9, "Y–Bi": 3.03, "Y–Te": 3.07}, "neighbours": {"Y1": "3 Ge at 2.92 Å and 3 Te at 3.17 Å", "Y2": "2 Ge at 2.90 Å, 1 Bi at 3.03 Å and 3 Te (1 at 3.07 and 2 at 3.19 Å)", "Ge": "6 Y (4 at 2.90 and 2 at 2.92 Å) [octahedron, angles 85 to 95°]", "Bi": "6 Y at 3.03 Å [octahedron, angles 85 to 95°]", "Te1": "6 Y at 3.07 Å [TeY₆ octahedron, angles 84 to 96°]", "Te2": "6 Y (2 at 3.17 and 4 at 3.19 Å) [TeY₆ octahedron, angles 85 to 95°]"}, "shortest_distances_of_other_pairs_Å": {"Y–Y": 3.94}, "lowest_mixture_of_other_formulas": [{"formula": "Y2GeTe", "space_group": "R-3m", "share_of_atoms": 0.5, "formation_energy_eV_per_atom": -1.43, "structure_is_from": "Alexandria"}, {"formula": "Y3GeTe2", "space_group": "C2/m", "share_of_atoms": 0.375, "formation_energy_eV_per_atom": -1.526, "structure_is_by_analogy": true}, {"formula": "YBi", "space_group": "Fm-3m", "share_of_atoms": 0.125, "formation_energy_eV_per_atom": -1.141, "structure_is_from": "the Materials Project"}], "energy_above_that_mixture_meV_per_atom": 3}, "structure": {"cell": {"a": 8.568, "c": 21.247}, "sites": [["Y", "6c", 0, 0, 0.2399], ["Y", "18h", 0.1595, 0.8405, 0.0918], ["Ge", "9d", 0.5, 0, 0.5], ["Bi", "3b", 0, 0, 0.5], ["Te", "3a", 0, 0, 0], ["Te", "9e", 0.5, 0, 0]], "relaxed_in": "r²SCAN+rVV10", "before_relaxation": {"source": "a calculated one from the Alexandria database", "space_group": "R-3m", "cell": {"a": 8.61, "c": 21.371}, "sites": [["Y", "6c", 0, 0, 0.24], ["Y", "18h", 0.1594, 0.8406, 0.0915], ["Ge", "9d", 0.5, 0, 0.5], ["Bi", "3b", 0, 0, 0.5], ["Te", "3a", 0, 0, 0], ["Te", "9e", 0.5, 0, 0]]}}, "notes_on_the_results": {"notes": ["Through its 3 Te, each Y shares edges with 3 Y, and corners with 9 Y (Y–Te–Y 84 to 180°). That count leaves out Ge and Bi.", "The relaxed crystal is itself among the listed phases, one from Alexandria.", "No lower state came from starting with parallel spins."], "on_the_method": {"known_error": "On compounds with a large volume per atom in our tests, it missed measured formation enthalpies by 0.06 eV per atom and volumes by 1.7% on average. Its competing phases and elements may have used any of our builds. Put on one zero, their energies agreed within 0.13 meV per atom in nine of ten, but about one magnetic run in fifty ended in another state."}}, "run_times": {"relaxation_and_ground_state": ["The learned potential PET-MAD, first guess at the structure, which DFT may not use (16 atoms): 14 s on 4 vCPUs (AMD EPYC).", "r²SCAN+rVV10 single point, 2 runs (16 atoms): 13 s (4×4×4 k-mesh, light settings) and 30 s (3×3×3 k-mesh, spin-polarised) on 4 vCPUs (AMD EPYC).", "r²SCAN+rVV10 single point, 3 runs (16 atoms): from 9 s (4×4×4 k-mesh, spin-polarised, light settings) to 22 s (8×8×8 k-mesh) on 16 vCPUs (AMD EPYC), summing to 41 s.", "r²SCAN+rVV10 relaxation (16 atoms, 108 k-points, 5 steps): 13 s on 16 vCPUs (AMD EPYC).", "r²SCAN+rVV10 single point with band energies (16 atoms, 5×5×5 k-mesh, bands at 65 k-points): 14 s on 16 vCPUs (AMD EPYC).", "r²SCAN+rVV10 single point with density of states (16 atoms, 50 k-points, 400-point k-mesh for the density of states): 16 s on 16 vCPUs (AMD EPYC).", "r²SCAN+rVV10+SOC single point with density of states (16 atoms, 50 k-points, 400-point k-mesh for the density of states): 37 s on 16 vCPUs (Intel Xeon).", "Together these used 36 vCPU-minutes."]}}